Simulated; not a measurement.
{"formula": "Hf2Si", "space_group": "I4/mcm", "property": "lattice thermal conductivity", "of": {"temperature_K": 300}, "method": {"name": "the phonons' Boltzmann equation with three-phonon, four-phonon and isotope scattering but none by electrons, and wave-like tunnelling between branches, on forces from r²SCAN", "program": "The DFT code, phono3py 4.13 and FourPhonon 1.3, with our own scripts for the force constants", "known_error": "In our test on six metals, against the lattice's part in published calculations that have the electrons' scattering, three came within 15% and three were about 2 to 4 times too high, and four carbides and nitrides that we checked for their high values were 4 to 9 times too high."}, "notes": ["The conductivity is a mean over directions, for the perfect lattice as it is at 0 K, whether or not that survives to this temperature.", "The force constants were fitted to the forces in 108 randomly displaced supercells, without the long-range forces of Born charges, which need a gap.", "In r²SCAN the crystal has no gap, or one of under 0.1 eV. Heat that electrons carry, which is most of a good metal's, is left out, and so is their scattering of phonons. In our test, InAs, InSb and black phosphorus, whose calculated gaps are under 0.1 eV, came within 13% of their measured conductivities. Cu, TiC and θ-TaN came within 15% of the lattice's part in published calculations that have that scattering, but W was 4 times as high. Al was about 2 to 3.5 times as high as published even without it.", "The strongest bonds set the cubic forces' share, which says little of a loosely held atom.", "The carriers' medians are weighted by the heat that each mode carries, and that of the free path needn't be the product of the other two. These medians follow whichever modes still carry the heat, so more scattering can raise them.", "Branches are counted from the lowest at each wavevector.", "The phonons' mesh has 2,106 wavevectors, and a listed mode's share of the heat is that of all its equivalent wavevectors together. The modes nearest Γ also stand for the longer waves that the mesh misses, so their shares, and those of the lowest frequencies, depend on the mesh. The four-phonon rates are sampled at random, so the lifetime and share of a mode that is scattered mostly that way can be far off.", "The grains' walls are taken to scatter every phonon.", "The heat capacity and the diffusivity too are the vibrations' alone.", "The supercells' electrons are smeared by 0.2 eV, which weakens any anomaly that comes from the Fermi surface.", "Wavevectors q are in the reciprocal axes of the conventional cell.", "The values leave out spin–orbit coupling."], "caution": "Some of these results are doubtful; see the notes after them.", "values": {"conductivity_W_per_m_K": 48, "conductivity_by_axis_W_per_m_K": {"a": 46, "b": 46, "c": 53}, "isotopically_pure_conductivity_W_per_m_K": 57, "conductivity_in_100_nm_grains_W_per_m_K": 17, "lattice_thermal_diffusivity_mm2_per_s": 23, "isochoric_heat_capacity_MJ_per_m3_K": 2.06, "heat_carriers": {"median_free_path_nm": 220, "median_speed_km_per_s": 2.2, "median_lifetime_ps": 110, "percent_of_heat_capacity_that_carries_half_the_heat": 4.4}, "frequency_below_which_heat_is_carried_cm-1": {"50%": 87, "90%": 120}, "percent_of_heat_by_frequency_cm-1": {"0 to 40": 9, "40 to 60": 11, "60 to 80": 19, "80 to 100": 37, "100 to 120": 15, "120 to 140": 7, "over 140": 3}, "percent_of_heat_by_branch": {"1": 29, "2": 24, "3": 30, "4": 4, "5": 3, "6": 2, "7 to 18": 8}, "modes_that_carry_the_most_heat": [{"branch": 3, "at": "q = (1/9, 0, 0)", "equivalent_wavevectors": 4, "frequency_cm-1": 27, "speed_km_per_s": 4.6, "lifetime_ps": 230, "percent_of_heat": 1.5}, {"branch": 3, "at": "q = (2/9, 1/9, 2/13)", "equivalent_wavevectors": 16, "frequency_cm-1": 77, "speed_km_per_s": 4.0, "lifetime_ps": 98, "percent_of_heat": 1.1}, {"branch": 3, "at": "q = (1/3, 1/9, 1/13)", "equivalent_wavevectors": 16, "frequency_cm-1": 83, "speed_km_per_s": 3.6, "lifetime_ps": 120, "percent_of_heat": 1.1}, {"branch": 3, "at": "q = (2/9, 1/9, 3/13)", "equivalent_wavevectors": 16, "frequency_cm-1": 90, "speed_km_per_s": 3.4, "lifetime_ps": 120, "percent_of_heat": 0.9}, {"branch": 3, "at": "q = (1/3, 2/9, 1/13)", "equivalent_wavevectors": 16, "frequency_cm-1": 91, "speed_km_per_s": 3.2, "lifetime_ps": 130, "percent_of_heat": 0.9}, {"branch": 3, "at": "q = (1/3, 1/9, 2/13)", "equivalent_wavevectors": 16, "frequency_cm-1": 91, "speed_km_per_s": 3.3, "lifetime_ps": 120, "percent_of_heat": 0.9}, {"branch": 3, "at": "q = (1/9, 0, 1/13)", "equivalent_wavevectors": 8, "frequency_cm-1": 38, "speed_km_per_s": 5.0, "lifetime_ps": 70, "percent_of_heat": 0.8}, {"branch": 3, "at": "q = (1/9, 1/9, 0)", "equivalent_wavevectors": 4, "frequency_cm-1": 38, "speed_km_per_s": 4.6, "lifetime_ps": 150, "percent_of_heat": 0.8}], "heat_capacity_weighted_anharmonic_linewidth_percent_of_frequency": 0.15, "cubic_forces_at_classical_thermal_displacements_percent_of_harmonic": 11, "four_phonon_percent_of_heat_carrying_phonons_scattering": 18, "tunnelling_percent_of_conductivity": 0}, "structure": {"cell": {"a": 6.556, "c": 5.171}, "sites": [["Hf", "8h", 0.1568, 0.6568, 0], ["Si", "4a", 0, 0, 0.25]], "relaxed_in": "r²SCAN", "starting_structure": "a calculated one from the Materials Project"}, "ground_state": {"method": "r²SCAN", "program": "dft", "energy_above_hull_meV_per_atom": 0, "magnetic_order": "none"}, "notes_on_the_results": {"notes": ["Its phonons live so long that scattering by electrons, which is left out, may well dominate. So the conductivity may be several times too high, and fall too fast with temperature.", "The conductivity would be 33% higher without four-phonon scattering, and 6% lower in the relaxation-time approximation.", "Our own correction for the longest sound waves, which phono3py's mesh samples poorly, gives 3% of the conductivity.", "A separate calculation of its harmonic spectrum, by frozen waves, found no imaginary mode at its own wavevectors."]}, "run_times": {"this_property": ["Drawing of randomly displaced supercells: 1 s on 4 vCPUs (AMD EPYC).", "r²SCAN single point, 92 runs: from 12 s (18 atoms, 60 k-points) to 2.7 min (30 atoms, 45 k-points) on 16 vCPUs, summing to 56 min.", "r²SCAN single point, 20 runs (18 atoms): from 40 s to 55 s (both of those: 50 k-points) on 4 vCPUs (AMD EPYC), summing to 16 min.", "phono3py and FourPhonon, phonon Boltzmann transport with three-phonon scattering and randomly sampled four-phonon processes, after a fit of force constants to given forces (6 atoms, 2,106 three-phonon q-points): 2.2 min on 16 vCPUs (AMD EPYC).", "Together these used 17 vCPU-hours."]}}